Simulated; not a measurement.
{"formula": "C6H6KNaO7", "space_group": "P-1", "property": "Seebeck coefficient against doping and temperature", "of": {"carriers": "holes"}, "method": {"name": "Boltzmann equation at a constant relaxation time, on r²SCAN's bands with spin–orbit coupling and without rVV10", "program": "The DFT code and BoltzTraP2 26.3.1", "known_error": "In our only tests with gaps over 1 eV in r²SCAN, on three oxides and TiCoSb, whose gaps reach 2.2 eV, it fell short of all 14 measured coefficients, typically by a third. Our checks add no k-points between the lines that a note describes, so a value can occasionally be off by several times what they show, above all where many bands cross near an edge, as in a supercell."}, "notes": ["Each mass is that of one parabolic band with as many holes and the same conductivity or Seebeck coefficient.", "While one sign of carrier conducts, the coefficient depends on how the relaxation time changes with energy, and not on its length. The second set of values has scattering in proportion to the density of states, which in doped crystals missed measurements by more, nearly always falling short, and sometimes had the wrong sign.", "Doping only moves the Fermi level in the static crystal's bands, which is crude at 10²¹ per cm³. Phonon drag and polarons are left out, and whether the crystal can be so doped or so heated isn't calculated.", "The remaining notes are on the crystal's structure and ground state.", "The gap in r²SCAN+rVV10 is typically 20 to 30% too narrow, by our tests."], "caution": "Some of these results are doubtful; see the notes after them.", "values": {"net_doping_per_cm3": [1e+18, 1e+19, 1e+20, 1e+21], "seebeck_coefficient_microvolt_per_K": {"300 K": [747, 548, 349, 140], "600 K": [773, 574, 375, 171], "900 K": [797, 598, 400, 199]}, "seebeck_coefficient_with_scattering_by_density_of_states_microvolt_per_K": {"300 K": [750, 551, 353, 149], "600 K": [778, 580, 381, 177], "900 K": [803, 604, 406, 205]}, "seebeck_coefficient_by_axis_microvolt_per_K": {"best conducting": {"300 K": [747, 548, 349, 140], "600 K": [770, 571, 372, 167], "900 K": [793, 595, 396, 194]}, "second": {"300 K": [730, 532, 333, 136], "600 K": [800, 601, 403, 209], "900 K": [830, 632, 434, 235]}, "third": {"300 K": [763, 565, 368, null], "600 K": [null, null, null, null], "900 K": [null, null, null, null]}}, "conductivity_over_relaxation_time_1e18_per_ohm_m_s": {"300 K": [0.0088, 0.088, 0.88, 8.1], "600 K": [0.0061, 0.061, 0.6, 5.4], "900 K": [0.0044, 0.044, 0.44, 4.0]}, "conductivity_over_relaxation_time_by_axis_1e18_per_ohm_m_s": {"best conducting": {"300 K": [0.025, 0.25, 2.5, 23], "600 K": [0.017, 0.17, 1.7, 15], "900 K": [0.012, 0.12, 1.2, 11]}, "second": {"300 K": [0.001, 0.01, 0.1, 0.84], "600 K": [0.00074, 0.0074, 0.073, 0.68], "900 K": [0.00062, 0.0062, 0.062, 0.6]}, "third": {"300 K": [0.00051, 0.0051, 0.05, null], "600 K": [null, null, null, null], "900 K": [null, null, null, null]}}, "fermi_level_below_the_valence_band_top_eV": {"300 K": [-0.17, -0.12, -0.05, 0.02], "600 K": [-0.39, -0.27, -0.15, -0.02], "900 K": [-0.62, -0.44, -0.26, -0.07]}, "conductivity_mass_in_electron_masses": {"300 K": [3.2, 3.2, 3.2, 3.5], "600 K": [4.6, 4.7, 4.7, 5.2], "900 K": [6.4, 6.4, 6.4, 7.1]}, "seebeck_mass_in_electron_masses": {"300 K": [7.1, 7.1, 7.0, 5.6], "600 K": [4.3, 4.3, 4.3, 3.7], "900 K": [3.5, 3.5, 3.5, 3.2]}, "highest_power_factor_over_relaxation_time_1e10_W_per_m_K2_s": {"300 K": 18, "600 K": 16, "900 K": 16}, "doping_at_that_power_factor_per_cm3": {"300 K": 6e+20, "600 K": 7e+20, "900 K": 1e+21}, "seebeck_coefficient_at_that_power_factor_microvolt_per_K": {"300 K": 195, "600 K": 199, "900 K": 199}, "gap_of_these_bands_eV": 5.17}, "structure": {"cell": {"a": 5.808, "b": 8.194, "c": 10.039, "alpha": 72.94, "beta": 76.57, "gamma": 71.22}, "sites": [["K", "2i", 0.1904, 0.2036, 0.7125], ["Na", "2i", 0.2645, 0.8768, 0.5531], ["H", "1a", 0, 0, 0], ["H", "1h", 0.5, 0.5, 0.5], ["H", "2i", 0.0928, 0.5966, 0.6584], ["H", "2i", 0.2002, 0.3861, 0.0022], ["H", "2i", 0.412, 0.6375, 0.8305], ["H", "2i", 0.3655, 0.558, 0.0981], ["H", "2i", 0.4351, 0.2019, 0.0668], ["C", "2i", 0.0892, 0.1518, 0.107], ["C", "2i", 0.2143, 0.3456, 0.2229], ["C", "2i", 0.2431, 0.275, 0.0933], ["C", "2i", 0.2517, 0.1899, 0.354], ["C", "2i", 0.4079, 0.533, 0.3073], ["C", "2i", 0.4046, 0.451, 0.1916], ["O", "2i", 0.0259, 0.5385, 0.7525], ["O", "2i", 0.0421, 0.8975, 0.7818], ["O", "2i", 0.1114, 0.1044, 0.9919], ["O", "2i", 0.0817, 0.1971, 0.4588], ["O", "2i", 0.3541, 0.6947, 0.2919], ["O", "2i", 0.4451, 0.0663, 0.349], ["O", "2i", 0.4796, 0.419, 0.4222]], "relaxed_in": "r²SCAN+rVV10", "starting_structure": "a measured one from the Crystallography Open Database"}, "ground_state": {"method": "r²SCAN+rVV10", "program": "dft", "energy_above_hull_meV_per_atom": 121, "magnetic_order": "none"}, "notes_on_the_results": {"notes": ["The bands have a gap of 5.17 eV, against a gap of 5.17 eV without spin–orbit coupling.", "Within 0.3 eV of their top, the valence bands have maxima at the zone-boundary point k = (0, 0.5, 0.5) (one valley), at a point near k = (−0.37, 0.29, 0.33) (2 valleys, 0.12 eV lower) and at the zone-boundary point k = (0, 0, 0.5) (one valley, 0.18 eV lower). Here k is in the reciprocal axes of the conventional cell. Valleys with a barrier of under 15 meV between them count as one. Where two bands cross, the interpolation can make the crossing look like a valley.", "The sums count the calculated bands' states within 1.2 eV of the band edges, with BoltzTraP2's limit on the Fermi function's argument (fd._FD_XMAX) set to 60. For the second set, our script finds the mean squared velocity at each energy in bins of 0.005 meV, on up to eight randomly shifted k-meshes.", "BoltzTraP2 interpolated the bands from 813 k-points that symmetry leaves distinct, and misses further points near the edges by about 1 meV. The crystal's lattice planes lie up to 9.5 Å apart, so each k-point near a band edge was put on a line of 12 across the zone, at right angles to those planes. As a check, the sums were repeated with lines of half as many, and with a Fourier series that is smoother from one line to the next, each time with other random shifts. That changes the given tables of Seebeck coefficients and conductivities by 5% or less, with a coefficient's size taken as at least 86 μV/K and at most 500. Any that it changes by over 5%, or doesn't give, is null, as is an axis's coefficient wherever its conductivity is. So is any mass or power factor that rests on one, or itself changes by over 10%, or whose best doping isn't settled.", "The values without an axis are for grains of all orientations side by side. In so low a symmetry the axes are the conductivity's principal ones, which are found anew at each doping and temperature. It can conduct under 5% as well along the second and along the third as it does at best, so the coefficient there is of little use.", "The highest power factor is sought among the dopings of 10¹⁷ to 10²¹ per cm³ that give the coefficient the carriers' own sign, and leave the Fermi level within 0.5 eV of the gap. At 900 K it is still rising at one of those limits.", "The remaining notes are on the crystal's structure and ground state.", "Its volume ends 5% smaller than in the measured structure from which it began."]}, "run_times": {"this_property": ["r²SCAN single point, 2 runs (42 atoms): 10 s (24 k-points) and 21 s (105 k-points) on 16 vCPUs (AMD EPYC).", "r²SCAN single point with band energies, 3 runs (42 atoms, 24 k-points): from 13 s (bands at 30 k-points) to 20 s (bands at 75 k-points) on 16 vCPUs (AMD EPYC), summing to 52 s.", "r²SCAN+SOC single point with band energies, 3 runs (42 atoms, 24 k-points): from 56 s (bands at 53 k-points) to 1.7 min (bands at 150 k-points) on 16 vCPUs (Intel Xeon), summing to 4.0 min.", "r²SCAN+SOC single point with band energies, 3 runs (42 atoms, 24 k-points, bands at 169 k-points): 3.5 to 4.8 min each on 16 vCPUs (Intel Xeon), summing to 13 min.", "BoltzTraP2, band interpolation and Boltzmann transport, 3 runs (42 atoms, 20 bands): from 24 s to 29 s (both of those: 813 irreducible k-points) on 4 vCPUs (AMD EPYC), summing to 82 s.", "BoltzTraP2, band interpolation and search for valleys (42 atoms, 20 bands, 312 irreducible k-points): 2 s on 4 vCPUs (AMD EPYC).", "Together these used 4.9 vCPU-hours."]}}